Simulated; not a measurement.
{"formula": "SrRhZnSn2", "space_group": "P4/nmm", "property": "plasma frequency and Fermi velocity", "method": {"name": "r²SCAN", "program": "The DFT code and BoltzTraP2 26.3.1", "known_error": "In our tests on 28 metals, its plasma frequencies missed the measured ones by 13% in the median and were mostly too high, most of all in the magnets Fe and FeSn, at 1.7 and 2.6 times the measured."}, "notes": ["BoltzTraP2 interpolated the bands from 228 irreducible k-points. The sums over the Fermi surface are at 300 K, without spin–orbit coupling. The plasma frequency is Drude's, unscreened. All electrons are taken to have one mean free path λ, which isn't calculated. Correlations that make electrons heavier are left out."], "structure": {"origin_choice": 2, "cell": {"a": 4.607, "c": 10.963}, "sites": [["Sr", "2c", 0.25, 0.25, 0.2499], ["Rh", "2c", 0.25, 0.25, 0.6188], ["Zn", "2a", 0.75, 0.25, 0], ["Sn", "2b", 0.75, 0.25, 0.5], ["Sn", "2c", 0.25, 0.25, 0.8564]], "relaxed_in": "r²SCAN", "starting_structure": "a calculated one from the Open Quantum Materials Database"}, "values": {"plasma_frequency_eV": 4.53, "rms_fermi_velocity_1e5_m_per_s": 6.56, "resistivity_times_mean_free_path_1e-16_ohm_m2": 16.4, "lowest_plasma_frequency_eV": 3.37, "highest_plasma_frequency_eV": 5.02, "resistivity_times_mean_free_path_along_best_axis_1e-16_ohm_m2": 13.5, "resistivity_times_mean_free_path_along_worst_axis_1e-16_ohm_m2": 28.2}, "ground_state": {"method": "r²SCAN", "program": "dft", "energy_above_hull_meV_per_atom": 40, "magnetic_order": "none"}, "notes_on_the_results": {"notes": ["The plasma frequency is 5.02 eV in the ab plane and 3.37 along c, with a root mean square of 4.53. On their own k-mesh, these sums have 0.43 states per eV and atom at the Fermi level.", "The resistivity times λ is 13.5 × 10⁻¹⁶ Ω m² in the ab plane and 28.2 along c, with a harmonic mean of 16.4."]}, "run_times": {"this_property": ["r²SCAN single point with band energies (10 atoms, 196 k-points, bands at 40 k-points): 23 s on 4 vCPUs (AMD EPYC).", "r²SCAN single point with band energies, 4 runs (10 atoms, 196 k-points): from 10 s (bands at 98 k-points) to 18 s (bands at 320 k-points) on 16 vCPUs (AMD EPYC), summing to 56 s.", "BoltzTraP2, band interpolation and Boltzmann transport, 3 runs (10 atoms): from 5 s (7 bands, 40 irreducible k-points) to 5 s (7 bands, 228 irreducible k-points) on 4 vCPUs (AMD EPYC), summing to 15 s.", "Together these used 17 vCPU-minutes."]}}